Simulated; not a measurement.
{"material": "monolayer SnO on MoSi₂(110)", "family": "contacts to monolayer semiconductors", "design": {"channel": "SnO", "contact": "MoSi2", "face": null}, "system": "monolayer SnO on MoSi₂(110)", "channel": "SnO", "contact": "MoSi₂", "contact_structure": "C11b", "contact_face": "(110)", "method": "One unstrained sheet on a slab of the contact, relaxed in r²SCAN+rVV10 by our DFT code, with 0.1 eV of Gaussian smearing, from a structure that the learned potential PET-MAD had chosen and relaxed. The free sheet's HSE06 band edges, with spin–orbit shifts from r²SCAN in VASP, are placed by the electrostatic potential at the sheet's innermost atoms. The values are the cells' weighted mean.", "check_against_measurements": {"summary": "Against published spectra of 18 monolayers on clean conductors (such as those of Bruix et al.), hole barriers were 0.20 eV off (root mean square, and 0.64 at worst), and the change from one channel to another 0.13 eV off, while three monolayer transistors' electron barriers (Xing et al. and Liu et al.) were 0.16 to 0.63 eV under the calculated ones. The change from one contact to another is much less sure: in those spectra it was 0.23 eV off, no better than predicting no change (0.20), and in devices, mostly of thicker flakes that were calculated as one sheet, it was 0.34 eV off against 0.42, a gain that rests on one laboratory's series, with only 5 of 14 large calculated changes measured at half their size or more. One more measured contact gave no result, as its relaxation didn't settle. A later comparison, with one spectrum each of MoSSe, WSSe, PtTe₂, phosphorene, arsenene and PbI₂ (such as that of Sakano et al.), was worse: their hole barriers were 0.38 eV off (0.73 for phosphorene), and a change of channel 0.41 eV, against 0.73 for predicting none. Beyond those, only the dichalcogenides of Mo and W, PtSe₂, InSe and GaSe were compared. The other properties, the metallic compounds and most of the other contacts weren't.", "properties": {"electron barrier": {"bar": "missed, with an error of 0.23 eV in a change of contact in spectra, against 0.20 for predicting no change, though it met the bar in devices and, over all the spectra, for a change of channel", "least_change_taken_as_resolved": "0.45 eV"}, "hole barrier": {"bar": "missed, with an error of 0.23 eV in a change of contact in spectra, against 0.20 for predicting no change, though it met the bar in devices and, over all the spectra, for a change of channel", "least_change_taken_as_resolved": "0.45 eV"}}, "failed": {"a barrier's change between two contacts, against spectra": "an error in a change of 0.23 eV, against a bar of 0.40 and 0.20 for predicting no change, though it beat that against devices"}}, "limits": "This is an ideal, clean and static contact to an undoped sheet, unlike a metal that is evaporated straight onto one. The free sheet's edges are moved rigidly, which leaves out the contact's screening of the gap and the mixing of their states. Barriers read from transistors can be far lower. Only pure Fe, Co and Ni have spin, and no charge density wave is looked for, though a contact's free top layer can relax into one. The sheet can shift one thin slab's work function by up to about 0.3 eV.", "caution": "Some of these results are doubtful; see the notes after them.", "definitions": "The electron barrier is the sheet's conduction edge less the Fermi level, and the hole barrier the Fermi level less its valence edge. The spacing is between the two facing planes of atoms. The work of separation parts the two without letting either relax.", "free_sheet": {"structure": "litharge type", "lattice_A": [3.755, 3.755], "ionisation_energy_eV": 6.131, "electron_affinity_eV": 2.143}, "values": {"electron_barrier_eV": 1.645, "hole_barrier_eV": 2.344, "work_function_of_slab_underside_eV": 4.159, "vacuum_level_change_on_adding_sheet_eV": -0.4, "rigid_work_of_separation_J_per_m2": 1.523, "spacing_between_outer_planes_A": 2.659}, "cells": [{"contact_thickness": "4 planes", "contact_strains": [-0.0032, -0.0385], "area_A2": 84.59, "weight": 0.5, "values": {"electron_barrier_eV": 1.675, "hole_barrier_eV": 2.313, "work_function_of_slab_underside_eV": 4.174, "vacuum_level_change_on_adding_sheet_eV": -0.384, "rigid_work_of_separation_J_per_m2": 1.504, "spacing_between_outer_planes_A": 2.661}, "largest_force_eV_per_A": 0.026, "structure_from_learned_potential": {"cell_A": [[-7.51, 0.0, 0.0], [-3.755, -11.265, 0.0], [0.0, 0.0, 25.791]], "symbols": ["Sn", "Sn", "O", "O", "Sn", "Sn", "O", "O", "Sn", "Sn", "O", "O", "Sn", "Sn", "O", "O", "Sn", "Sn", "O", "O", "Sn", "Sn", "O", "O", "Mo", "Mo", "Mo", "Mo", "Mo", "Si", "Si", "Si", "Si", "Si", "Si", "Si", "Si", "Si", "Si", "Mo", "Mo", "Mo", "Mo", "Mo", "Si", "Si", "Si", "Si", "Si", "Si", "Si", "Si", "Si", "Si", "Mo", "Mo", "Mo", "Mo", "Mo", "Si", "Si", "Si", "Si", "Si", "Si", "Si", "Si", "Si", "Si", "Mo", "Mo", "Mo", "Mo", "Mo", "Si", "Si", "Si", "Si", "Si", "Si", "Si", "Si", "Si", "Si"], "positions_A": [[-13.136, -7.885, 18.652], [-11.26, -6.081, 16.362], [-13.104, -6.006, 17.476], [-11.26, -7.994, 17.479], [-13.047, -4.161, 18.786], [-11.261, -2.252, 16.436], [-13.046, -2.252, 17.666], [-11.262, -4.19, 17.424], [-9.383, -7.884, 18.654], [-7.506, -5.8, 16.434], [-9.418, -6.004, 17.476], [-7.507, -7.774, 17.486], [-9.475, -4.163, 18.79], [-7.511, -2.253, 16.462], [-9.482, -2.252, 17.674], [-7.507, -4.167, 17.872], [-9.473, -0.344, 18.791], [-7.505, 1.297, 16.433], [-9.414, 1.501, 17.475], [-7.507, -0.339, 17.867], [-5.538, -0.345, 18.788], [-3.752, 1.576, 16.365], [-5.597, 1.501, 17.478], [-3.753, -0.313, 17.43], [-7.508, -4.544, 13.886], [-3.754, -2.253, 13.801], [0.0, 0.039, 13.885], [-7.508, -9.035, 13.796], [-3.755, -6.736, 13.794], [-2.514, -4.486, 13.816], [-6.254, -2.25, 13.778], [-2.514, -0.015, 13.817], [-10.014, -8.965, 13.789], [-6.259, -6.801, 13.79], [-4.992, -4.484, 13.818], [-1.252, -2.25, 13.778], [-4.992, -0.014, 13.818], [-5.002, -8.964, 13.792], [-8.758, -6.799, 13.791], [-7.51, -2.253, 11.574], [-3.755, 0.0, 11.574], [-3.755, -9.012, 11.574], [-7.51, -6.759, 11.574], [-3.755, -4.506, 11.574], [-2.518, -2.253, 11.564], [-6.272, 0.0, 11.564], [-6.272, -9.012, 11.564], [-2.518, -6.759, 11.564], [-6.272, -4.506, 11.564], [-4.992, -2.253, 11.564], [-1.237, 0.0, 11.564], [-8.747, -9.012, 11.564], [-4.992, -6.759, 11.564], [-8.747, -4.506, 11.564], [0.0, 0.0, 9.3], [-7.51, -9.012, 9.3], [-3.755, -6.759, 9.3], [-7.51, -4.506, 9.3], [-3.755, -2.253, 9.3], [-2.518, 0.0, 9.265], [-10.027, -9.012, 9.265], [-6.272, -6.759, 9.265], [-2.518, -4.506, 9.265], [-6.272, -2.253, 9.265], [-4.992, 0.0, 9.265], [-4.992, -9.012, 9.265], [-8.747, -6.759, 9.265], [-4.992, -4.506, 9.265], [-1.237, -2.253, 9.265], [-3.755, -9.012, 7.084], [-7.51, -6.759, 7.084], [-3.755, -4.506, 7.084], [-7.51, -2.253, 7.084], [-3.755, 0.0, 7.084], [-6.272, -9.012, 7.0], [-2.518, -6.759, 7.0], [-6.272, -4.506, 7.0], [-2.518, -2.253, 7.0], [-6.272, 0.0, 7.0], [-8.747, -9.012, 7.0], [-4.992, -6.759, 7.0], [-8.747, -4.506, 7.0], [-4.992, -2.253, 7.0], [-1.237, 0.0, 7.0]]}, "structure_after_dft": {"cell_A": [[-7.51, 0.0, 0.0], [-3.755, -11.265, 0.0], [0.0, 0.0, 25.791]], "symbols": ["Sn", "Sn", "O", "O", "Sn", "Sn", "O", "O", "Sn", "Sn", "O", "O", "Sn", "Sn", "O", "O", "Sn", "Sn", "O", "O", "Sn", "Sn", "O", "O", "Mo", "Mo", "Mo", "Mo", "Mo", "Si", "Si", "Si", "Si", "Si", "Si", "Si", "Si", "Si", "Si", "Mo", "Mo", "Mo", "Mo", "Mo", "Si", "Si", "Si", "Si", "Si", "Si", "Si", "Si", "Si", "Si", "Mo", "Mo", "Mo", "Mo", "Mo", "Si", "Si", "Si", "Si", "Si", "Si", "Si", "Si", "Si", "Si", "Mo", "Mo", "Mo", "Mo", "Mo", "Si", "Si", "Si", "Si", "Si", "Si", "Si", "Si", "Si", "Si"], "positions_A": [[-13.142, -7.885, 18.68], [-11.265, -6.13, 16.373], [-13.068, -6.029, 17.509], [-11.265, -8.042, 17.503], [-13.002, -4.185, 18.846], [-11.265, -2.253, 16.476], [-12.994, -2.253, 17.785], [-11.265, -4.212, 17.393], [-9.387, -7.885, 18.68], [-7.51, -5.746, 16.512], [-9.462, -6.029, 17.508], [-7.51, -7.728, 17.503], [-9.529, -4.185, 18.846], [-7.51, -2.253, 16.53], [-9.536, -2.253, 17.786], [-7.51, -4.315, 18.074], [-9.529, -0.321, 18.846], [-7.51, 1.24, 16.513], [-9.462, 1.523, 17.508], [-7.51, -0.192, 18.074], [-5.492, -0.321, 18.846], [-3.755, 1.624, 16.373], [-5.558, 1.523, 17.509], [-3.755, -0.294, 17.393], [-7.51, -4.566, 13.861], [-3.755, -2.253, 13.775], [0.0, 0.061, 13.86], [-7.51, -9.053, 13.762], [-3.755, -6.717, 13.762], [-2.52, -4.478, 13.802], [-6.284, -2.252, 13.809], [-2.52, -0.027, 13.802], [-10.028, -8.956, 13.797], [-6.273, -6.813, 13.796], [-4.99, -4.478, 13.802], [-1.225, -2.252, 13.809], [-4.99, -0.027, 13.801], [-4.991, -8.956, 13.797], [-8.746, -6.813, 13.796], [-7.51, -2.253, 11.542], [-3.755, 0.0, 11.542], [-3.755, -9.012, 11.542], [-7.51, -6.759, 11.542], [-3.755, -4.506, 11.542], [-2.518, -2.253, 11.548], [-6.272, 0.0, 11.548], [-6.272, -9.012, 11.548], [-2.518, -6.759, 11.548], [-6.272, -4.506, 11.548], [-4.992, -2.253, 11.548], [-1.237, 0.0, 11.548], [-8.747, -9.012, 11.548], [-4.992, -6.759, 11.548], [-8.747, -4.506, 11.548], [0.0, 0.0, 9.282], [-7.51, -9.012, 9.282], [-3.755, -6.759, 9.282], [-7.51, -4.506, 9.282], [-3.755, -2.253, 9.282], [-2.518, 0.0, 9.242], [-10.027, -9.012, 9.242], [-6.272, -6.759, 9.242], [-2.518, -4.506, 9.242], [-6.272, -2.253, 9.242], [-4.992, 0.0, 9.242], [-4.992, -9.012, 9.242], [-8.747, -6.759, 9.242], [-4.992, -4.506, 9.242], [-1.237, -2.253, 9.242], [-3.755, -9.012, 7.051], [-7.51, -6.759, 7.051], [-3.755, -4.506, 7.051], [-7.51, -2.253, 7.051], [-3.755, 0.0, 7.051], [-6.272, -9.012, 6.988], [-2.518, -6.759, 6.988], [-6.272, -4.506, 6.988], [-2.518, -2.253, 6.988], [-6.272, 0.0, 6.988], [-8.747, -9.012, 6.988], [-4.992, -6.759, 6.988], [-8.747, -4.506, 6.988], [-4.992, -2.253, 6.988], [-1.237, 0.0, 6.988]]}}, {"contact_thickness": "5 planes", "contact_strains": [-0.0032, -0.0385], "area_A2": 84.59, "weight": 0.5, "values": {"electron_barrier_eV": 1.614, "hole_barrier_eV": 2.374, "work_function_of_slab_underside_eV": 4.145, "vacuum_level_change_on_adding_sheet_eV": -0.415, "rigid_work_of_separation_J_per_m2": 1.541, "spacing_between_outer_planes_A": 2.657}, "largest_force_eV_per_A": 0.028, "structure_from_learned_potential": {"cell_A": [[-7.51, 0.0, 0.0], [-3.755, -11.265, 0.0], [0.0, 0.0, 28.078]], "symbols": ["Sn", "Sn", "O", "O", "Sn", "Sn", "O", "O", "Sn", "Sn", "O", "O", "Sn", "Sn", "O", "O", "Sn", "Sn", "O", "O", "Sn", "Sn", "O", "O", "Mo", "Mo", "Mo", "Mo", "Mo", "Si", "Si", "Si", "Si", "Si", "Si", "Si", "Si", "Si", "Si", "Mo", "Mo", "Mo", "Mo", "Mo", "Si", "Si", "Si", "Si", "Si", "Si", "Si", "Si", "Si", "Si", "Mo", "Mo", "Mo", "Mo", "Mo", "Si", "Si", "Si", "Si", "Si", "Si", "Si", "Si", "Si", "Si", "Mo", "Mo", "Mo", "Mo", "Mo", "Si", "Si", "Si", "Si", "Si", "Si", "Si", "Si", "Si", "Si", "Mo", "Mo", "Mo", "Mo", "Mo", "Si", "Si", "Si", "Si", "Si", "Si", "Si", "Si", "Si", "Si"], "positions_A": [[-16.988, -17.686, 21.076], [-15.021, -15.771, 18.759], [-17.001, -15.77, 19.972], [-15.017, -17.689, 20.161], [-16.988, -13.856, 21.078], [-15.016, -12.226, 18.718], [-16.926, -12.015, 19.755], [-15.017, -13.851, 20.16], [-13.044, -17.684, 21.072], [-11.261, -15.77, 18.723], [-13.036, -15.77, 19.965], [-11.262, -17.712, 19.705], [-13.044, -13.858, 21.075], [-11.262, -11.939, 18.646], [-13.107, -12.015, 19.758], [-11.262, -13.827, 19.709], [-13.138, -10.138, 20.936], [-11.262, -8.05, 18.718], [-13.173, -8.26, 19.756], [-11.262, -10.027, 19.766], [-9.382, -10.138, 20.934], [-7.505, -8.338, 18.644], [-9.35, -8.261, 19.755], [-7.506, -10.248, 19.761], [-7.508, -4.507, 16.082], [-3.754, -2.213, 16.157], [0.001, -0.024, 16.074], [-7.509, -8.99, 16.073], [-3.754, -6.799, 16.158], [-2.504, -4.503, 16.068], [-6.269, -2.27, 16.102], [-2.505, 0.047, 16.075], [-10.015, -9.056, 16.076], [-6.269, -6.738, 16.102], [-5.002, -4.503, 16.068], [-1.237, -2.268, 16.103], [-5.001, 0.048, 16.077], [-5.002, -9.054, 16.077], [-8.747, -6.737, 16.103], [-7.51, -2.253, 13.847], [-3.755, 0.0, 13.847], [-3.755, -9.012, 13.847], [-7.51, -6.759, 13.847], [-3.755, -4.506, 13.847], [-2.518, -2.253, 13.849], [-6.272, 0.0, 13.849], [-6.272, -9.012, 13.849], [-2.518, -6.759, 13.849], [-6.272, -4.506, 13.849], [-4.992, -2.253, 13.849], [-1.237, 0.0, 13.849], [-8.747, -9.012, 13.849], [-4.992, -6.759, 13.849], [-8.747, -4.506, 13.849], [0.0, 0.0, 11.581], [-7.51, -9.012, 11.581], [-3.755, -6.759, 11.581], [-7.51, -4.506, 11.581], [-3.755, -2.253, 11.581], [-2.518, 0.0, 11.556], [-10.027, -9.012, 11.556], [-6.272, -6.759, 11.556], [-2.518, -4.506, 11.556], [-6.272, -2.253, 11.556], [-4.992, 0.0, 11.556], [-4.992, -9.012, 11.556], [-8.747, -6.759, 11.556], [-4.992, -4.506, 11.556], [-1.237, -2.253, 11.556], [-3.755, -9.012, 9.307], [-7.51, -6.759, 9.307], [-3.755, -4.506, 9.307], [-7.51, -2.253, 9.307], [-3.755, 0.0, 9.307], [-6.272, -9.012, 9.274], [-2.518, -6.759, 9.274], [-6.272, -4.506, 9.274], [-2.518, -2.253, 9.274], [-6.272, 0.0, 9.274], [-8.747, -9.012, 9.274], [-4.992, -6.759, 9.274], [-8.747, -4.506, 9.274], [-4.992, -2.253, 9.274], [-1.237, 0.0, 9.274], [-3.755, -6.759, 7.091], [-7.51, -4.506, 7.091], [-3.755, -2.253, 7.091], [0.0, 0.0, 7.091], [-7.51, -9.012, 7.091], [-6.272, -6.759, 7.0], [-2.518, -4.506, 7.0], [-6.272, -2.253, 7.0], [-6.272, -11.265, 7.0], [-10.027, -9.012, 7.0], [-8.747, -6.759, 7.0], [-4.992, -4.506, 7.0], [-1.237, -2.253, 7.0], [-4.992, 0.0, 7.0], [-4.992, -9.012, 7.0]]}, "structure_after_dft": {"cell_A": [[-7.51, 0.0, 0.0], [-3.755, -11.265, 0.0], [0.0, 0.0, 28.078]], "symbols": ["Sn", "Sn", "O", "O", "Sn", "Sn", "O", "O", "Sn", "Sn", "O", "O", "Sn", "Sn", "O", "O", "Sn", "Sn", "O", "O", "Sn", "Sn", "O", "O", "Mo", "Mo", "Mo", "Mo", "Mo", "Si", "Si", "Si", "Si", "Si", "Si", "Si", "Si", "Si", "Si", "Mo", "Mo", "Mo", "Mo", "Mo", "Si", "Si", "Si", "Si", "Si", "Si", "Si", "Si", "Si", "Si", "Mo", "Mo", "Mo", "Mo", "Mo", "Si", "Si", "Si", "Si", "Si", "Si", "Si", "Si", "Si", "Si", "Mo", "Mo", "Mo", "Mo", "Mo", "Si", "Si", "Si", "Si", "Si", "Si", "Si", "Si", "Si", "Si", "Mo", "Mo", "Mo", "Mo", "Mo", "Si", "Si", "Si", "Si", "Si", "Si", "Si", "Si", "Si", "Si"], "positions_A": [[-17.039, -17.703, 21.132], [-15.02, -15.772, 18.818], [-17.047, -15.771, 20.072], [-15.02, -17.832, 20.36], [-17.039, -13.838, 21.132], [-15.02, -12.279, 18.799], [-16.972, -11.994, 19.795], [-15.02, -13.708, 20.362], [-13.001, -17.703, 21.132], [-11.265, -15.771, 18.762], [-12.993, -15.77, 20.071], [-11.265, -17.731, 19.679], [-13.001, -13.838, 21.132], [-11.265, -11.893, 18.66], [-13.068, -11.995, 19.796], [-11.265, -13.811, 19.679], [-13.142, -10.138, 20.967], [-11.265, -7.998, 18.799], [-13.217, -8.282, 19.795], [-11.265, -9.982, 19.79], [-9.388, -10.138, 20.967], [-7.51, -8.384, 18.659], [-9.313, -8.282, 19.796], [-7.51, -10.295, 19.79], [-7.51, -4.506, 16.062], [-3.755, -2.192, 16.15], [-0.0, -0.041, 16.05], [-7.51, -8.971, 16.05], [-3.755, -6.819, 16.151], [-2.528, -4.505, 16.099], [-6.274, -2.28, 16.095], [-2.517, 0.055, 16.088], [-10.027, -9.066, 16.087], [-6.274, -6.731, 16.095], [-4.981, -4.505, 16.099], [-1.236, -2.28, 16.095], [-4.993, 0.055, 16.087], [-4.993, -9.066, 16.087], [-8.746, -6.731, 16.095], [-7.51, -2.253, 13.834], [-3.755, 0.0, 13.834], [-3.755, -9.012, 13.834], [-7.51, -6.759, 13.834], [-3.755, -4.506, 13.834], [-2.518, -2.253, 13.836], [-6.272, 0.0, 13.836], [-6.272, -9.012, 13.836], [-2.518, -6.759, 13.836], [-6.272, -4.506, 13.836], [-4.992, -2.253, 13.836], [-1.237, 0.0, 13.836], [-8.747, -9.012, 13.836], [-4.992, -6.759, 13.836], [-8.747, -4.506, 13.836], [0.0, 0.0, 11.556], [-7.51, -9.012, 11.556], [-3.755, -6.759, 11.556], [-7.51, -4.506, 11.556], [-3.755, -2.253, 11.556], [-2.518, 0.0, 11.546], [-10.027, -9.012, 11.546], [-6.272, -6.759, 11.546], [-2.518, -4.506, 11.546], [-6.272, -2.253, 11.546], [-4.992, 0.0, 11.546], [-4.992, -9.012, 11.546], [-8.747, -6.759, 11.546], [-4.992, -4.506, 11.546], [-1.237, -2.253, 11.546], [-3.755, -9.012, 9.286], [-7.51, -6.759, 9.286], [-3.755, -4.506, 9.286], [-7.51, -2.253, 9.286], [-3.755, 0.0, 9.286], [-6.272, -9.012, 9.254], [-2.518, -6.759, 9.254], [-6.272, -4.506, 9.254], [-2.518, -2.253, 9.254], [-6.272, 0.0, 9.254], [-8.747, -9.012, 9.254], [-4.992, -6.759, 9.254], [-8.747, -4.506, 9.254], [-4.992, -2.253, 9.254], [-1.237, 0.0, 9.254], [-3.755, -6.759, 7.058], [-7.51, -4.506, 7.058], [-3.755, -2.253, 7.058], [0.0, 0.0, 7.058], [-7.51, -9.012, 7.058], [-6.272, -6.759, 6.996], [-2.518, -4.506, 6.996], [-6.272, -2.253, 6.996], [-6.272, -11.265, 6.996], [-10.027, -9.012, 6.996], [-8.747, -6.759, 6.996], [-4.992, -4.506, 6.996], [-1.237, -2.253, 6.996], [-4.992, 0.0, 6.996], [-4.992, -9.012, 6.996]]}}], "notes_on_the_results": {"notes": ["a bond in the sheet has changed by over 10%, so the barriers only say where the free sheet's edges would lie"]}, "run_times": ["starting structure from the learned potential PET-MAD, 2 runs (84 to 99 atoms): 59 to 76 s each on 16 vCPUs (AMD EPYC).", "r²SCAN+rVV10 relaxation in our DFT code (84 atoms): 308 s on 16 vCPUs (AMD EPYC).", "r²SCAN+rVV10 single point in our DFT code, 2 runs (84 to 99 atoms): 99 to 118 s each on 60 vCPUs (AMD EPYC, Intel Xeon).", "r²SCAN+rVV10 single points on the whole and its two parts in our DFT code (84 atoms): 149 s on 16 vCPUs (AMD EPYC).", "r²SCAN+rVV10 relaxation in our DFT code (99 atoms): 193 s on 60 vCPUs (AMD EPYC).", "r²SCAN+rVV10 single points on the whole and its two parts in our DFT code (99 atoms): 124 s on 60 vCPUs (AMD EPYC)."]}